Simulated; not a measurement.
{"series": "on several surfaces: Hf(NEtMe)₄ dissociates at its bond to NEtMe", "what_changes": "the surface", "about": "These values are gathered from the members' own records, and the series may have further members that aren't given here. A pair of members is compared in the methods that have both. The methods disagree on it if two put it in opposite orders, each by more than any stated margin, and it's otherwise too close to tell if one is within that margin. Signs are counted likewise. A percentage is null where the mean size is within the margin. Agreement between methods doesn't show that they're right.", "quantities": [{"quantity": "the barrier from the lowest earlier minimum on the surface to the saddle, in eV"}, {"quantity": "the largest rise on the whole way from the reactants to the products, any desorption included, in eV"}, {"quantity": "the saddle's energy from the gas, in eV"}, {"quantity": "the adsorption energy, in eV", "methods_and_checks": [{"for": ["bare Ge(100), with buckled dimers (p(2×2))", "bare Si(100), with buckled dimers (p(2×2))", "bare monoclinic HfO₂(-111)", "bare monoclinic ZrO₂(-111)", "bare wurtzite ZnO(10-10)", "bare α-Al₂O₃(0001)", "bare α-quartz SiO₂(0001), closed by siloxane bridges", "bare β-Si₃N₄(0001)"], "about": "Plane-wave PAW DFT on slabs in the DFT code, with no zero-point terms. A learned potential proposed the structures, r²SCAN+rVV10 converged them, and any other method is a single point on those. This sort of step missed our check against measurements. Against 2 measured activation energies of water's and methanol's sticking on Si(001), with zero-point terms added, r²SCAN+rVV10 was off by 0.45 eV on average (123% of their mean size), and too low in each. On the same structures the error was 0.27 eV (74%) in HSE06-D3(BJ), 0.33 eV (92%) in rev-vdW-DF2, 0.15 eV (40%) in RPBE. An apparent activation energy of sticking is only a rough measure of the saddle's energy from the gas. No precursor was checked. RPBE has no dispersion term, so can put a state that dispersion binds, as it does a large adsorbed molecule, far too high. The methods' agreement is therefore also counted without it."}, {"for": ["bare TiN(100)", "bare cubic TaN(100), distorted"], "about": "Plane-wave PAW DFT on slabs in the DFT code, with no zero-point terms. A learned potential proposed the structures, r²SCAN+rVV10 converged them, and any other method is a single point on those. This sort of step missed our check against measurements. Against 10 barriers from the gas to the dissociation of H₂, CH₄ and NH₃ on elemental metals, derived from experiments, r²SCAN+rVV10 was off by 0.34 eV on average (55% of their mean size), and too low in 9. Of 24 differences over 0.3 eV between those cases, r²SCAN+rVV10 had the right sign in 24, and was off by 0.26 eV (35%) on average. Most of the references are for a rigid face, where ours relaxes. That of H₂ on Ru is on the way in from the gas, where ours is a later saddle. No precursor was checked. RPBE has no dispersion term, so can put a state that dispersion binds, as it does a large adsorbed molecule, far too high. The methods' agreement is therefore also counted without it."}], "members": [{"member": "bare Ge(100), with buckled dimers (p(2×2))", "note": "Its own record lists a doubt.", "r²SCAN+rVV10": -2.78, "HSE06-D3(BJ)": -2.87, "rev-vdW-DF2": -2.11, "RPBE": 0.43}, {"member": "bare Si(100), with buckled dimers (p(2×2))", "note": "Its own record lists a doubt. ", "r²SCAN+rVV10": -4.19, "HSE06-D3(BJ)": -4.4, "rev-vdW-DF2": -3.75, "RPBE": -1.06}, {"member": "bare TiN(100)", "note": "Its own record lists a doubt. The program warned of one of its states in RPBE.", "r²SCAN+rVV10": -2.83, "rev-vdW-DF2": -2.3, "RPBE": 1.32}, {"member": "bare cubic TaN(100), distorted", "note": "Its own record lists a doubt. The program warned of one of its states in RPBE.", "r²SCAN+rVV10": -3.84, "rev-vdW-DF2": -3.19, "RPBE": 0.47}, {"member": "bare monoclinic HfO₂(-111)", "note": "Its own record lists a doubt. Its path starts with one bond already parted, for which no saddle was located. ", "r²SCAN+rVV10": -3.61, "HSE06-D3(BJ)": -3.85, "rev-vdW-DF2": -2.86, "RPBE": 0.69, "ωB97M-V": -3.99}, {"member": "bare monoclinic ZrO₂(-111)", "note": "Its own record lists a doubt. ", "r²SCAN+rVV10": -3.46, "HSE06-D3(BJ)": -3.8, "rev-vdW-DF2": -2.81, "RPBE": 0.62, "ωB97M-V": -3.88}, {"member": "bare wurtzite ZnO(10-10)", "note": "Its own record lists a doubt. Its path starts with one bond already parted, for which no saddle was located.", "r²SCAN+rVV10": -3.93, "HSE06-D3(BJ)": -3.97, "rev-vdW-DF2": -3.29, "RPBE": -0.4}, {"member": "bare α-Al₂O₃(0001)", "note": "Its own record lists a doubt.", "r²SCAN+rVV10": -6.22, "HSE06-D3(BJ)": -6.64, "rev-vdW-DF2": -5.6, "RPBE": -2.35, "ωB97M-V": -6.58}, {"member": "bare α-quartz SiO₂(0001), closed by siloxane bridges", "note": "Its own record lists a doubt.", "r²SCAN+rVV10": -0.78, "HSE06-D3(BJ)": -0.94, "rev-vdW-DF2": -0.67, "RPBE": 0.55, "ωB97M-V": -0.88}, {"member": "bare β-Si₃N₄(0001)", "note": "Its own record lists a doubt.", "r²SCAN+rVV10": -6.11, "HSE06-D3(BJ)": -6.52, "rev-vdW-DF2": -5.48, "RPBE": -2.09, "ωB97M-V": -6.4}], "agreement": {"margin": 0.03, "all methods but RPBE": {"on_each_member's_sign": {"agree": 10, "disagree": 0}, "on_each_pair's_order": {"agree": 45, "disagree": 0}}, "all methods": {"on_each_member's_sign": {"agree": 4, "disagree": 6}, "on_each_pair's_order": {"agree": 37, "disagree": 8}}, "rev-vdW-DF2 against r²SCAN+rVV10": {"on_each_member's_sign": {"agree": 10, "disagree": 0}, "on_each_pair's_order": {"agree": 45, "disagree": 0}, "mean_difference": 0.569, "mean_absolute_difference_as_percent_of_the_mean_size": 15.1, "mean_absolute_difference_in_changes_between_members_as_percent_of_their_mean_size": 10.0}, "HSE06-D3(BJ) against r²SCAN+rVV10": {"on_each_member's_sign": {"agree": 8, "disagree": 0}, "on_each_pair's_order": {"agree": 28, "disagree": 0}, "mean_difference": -0.239, "mean_absolute_difference_as_percent_of_the_mean_size": 6.1, "mean_absolute_difference_in_changes_between_members_as_percent_of_their_mean_size": 8.4}, "ωB97M-V against r²SCAN+rVV10": {"on_each_member's_sign": {"agree": 5, "disagree": 0}, "on_each_pair's_order": {"agree": 10, "disagree": 0}, "mean_difference": -0.31, "mean_absolute_difference_as_percent_of_the_mean_size": 7.7, "mean_absolute_difference_in_changes_between_members_as_percent_of_their_mean_size": 5.4}, "RPBE against r²SCAN+rVV10": {"on_each_member's_sign": {"agree": 4, "disagree": 6}, "on_each_pair's_order": {"agree": 37, "disagree": 8}, "mean_difference": 3.59, "mean_absolute_difference_as_percent_of_the_mean_size": 95.2, "mean_absolute_difference_in_changes_between_members_as_percent_of_their_mean_size": 51.4}}}, {"quantity": "the reaction energy, in eV"}]}